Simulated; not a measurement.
{"formula": "Ti4RhZn", "space_group": "P4/mmm", "property": "relaxed structure and formation energy", "method": {"name": "r²SCAN", "program": "dft", "known_error": "On alloys and other crystals with few anions or none in our tests, it missed measured formation enthalpies by 0.05 eV per atom and volumes by 1.5% on average. Its competing phases and elements may have used any of our builds. Put on one zero, their energies agreed within 0.13 meV per atom in nine of ten, but about one magnetic run in fifty ended in another state."}, "notes": ["A learned potential took the relaxation's first steps, and DFT finished it. No distortion of lower symmetry was looked for, except any that an order of spins or orbitals brings, so the crystal may be unstable against one.", "The hull is built from a list of measured and predicted phases of these elements, in the same method. Most of those were relaxed by a learned potential and then loosely by DFT, which in a few left the potential's cell as it was.", "In our tests the cohesive energies of 22 transition metals missed by 0.4 eV per atom on average, and a compound carries its elements' errors in proportion.", "The states at the Fermi level are averaged over about 0.1 eV.", "A label such as Ti1 counts that element's sites, in the structure's order.", "The formation energy is relative to ω-Ti (lower in r²SCAN than its usual form), fcc Rh and hcp Zn.", "Our list of phases has no other structure of this formula, so none was compared."], "structure": {"cell": {"a": 3.05, "c": 10.096}, "sites": [["Ti", "2g", 0, 0, 0.3324], ["Ti", "2h", 0.5, 0.5, 0.1572], ["Rh", "1a", 0, 0, 0], ["Zn", "1d", 0.5, 0.5, 0.5]], "relaxed_in": "r²SCAN", "before_relaxation": {"source": "a calculated one from the Open Quantum Materials Database", "space_group": "P4/mmm", "cell": {"a": 3.06, "c": 10.066}, "sites": [["Ti", "2g", 0, 0, 0.331], ["Ti", "2h", 0.5, 0.5, 0.1583], ["Rh", "1a", 0, 0, 0], ["Zn", "1d", 0.5, 0.5, 0.5]]}}, "values": {"formation_energy_eV_per_atom": -0.425, "energy_above_hull_meV_per_atom": 0, "cohesive_energy_eV_per_atom": 4.7, "band_gap_eV": 0.0, "states_at_fermi_level_per_eV_per_atom": 0.63, "unenhanced_sommerfeld_coefficient_mJ_per_K2_per_mol_of_atoms": 1.48, "density_g_per_cm3": 6.36, "volume_Å3_per_atom": 15.65, "magnetic_order": "none", "dimensions_of_bonding": 3, "is_polar": false, "nearest_neighbours_Å": {"Ti–Rh": 2.68, "Ti–Zn": 2.74}, "neighbours": {"Ti1": "4 Zn at 2.74 Å, 9 Ti (4 at 2.79, 4 at 3.05 and 1 at 3.38 Å) and 1 Rh at 3.36 Å", "Ti2": "4 Rh at 2.68 Å and 9 Ti (4 at 2.79, 4 at 3.05 and 1 at 3.17 Å)", "Rh": "8 Ti at 2.68 Å and 4 Rh at 3.05 Å", "Zn": "8 Ti at 2.74 Å and 4 Zn at 3.05 Å"}, "lowest_mixture_of_other_formulas": [{"formula": "Ti2Rh", "space_group": "I4/mmm", "share_of_atoms": 0.5, "formation_energy_eV_per_atom": -0.667, "structure_is_from": "the Materials Project"}, {"formula": "Ti2Zn", "space_group": "I4/mmm", "share_of_atoms": 0.5, "formation_energy_eV_per_atom": -0.18, "structure_is_from": "the Materials Project"}], "energy_above_that_mixture_meV_per_atom": -1}, "notes_on_the_results": {"notes": ["The relaxed crystal is itself among the listed phases, one from OQMD.", "No lower state came from starting with parallel spins."]}, "run_times": {"relaxation_and_ground_state": ["The learned potential PET-MAD, first guess at the structure, which DFT may not use (6 atoms): 12 s on 4 vCPUs (AMD EPYC).", "r²SCAN single point, 5 runs (6 atoms): from 5 s (324 k-points, light settings) to 13 s (972 k-points) on 4 vCPUs (AMD EPYC), summing to 47 s.", "r²SCAN relaxation (6 atoms, 392 k-points, 5 steps): 11 s on 4 vCPUs (AMD EPYC).", "r²SCAN single point with band energies (6 atoms, 486 k-points, bands at 234 k-points): 17 s on 4 vCPUs (AMD EPYC).", "Together these used 5.8 vCPU-minutes."]}}